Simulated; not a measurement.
{"formula": "CaSiO3", "space_group": "Pm-3m", "property": "lattice thermal conductivity", "of": {"temperature_K": 300}, "method": {"name": "harmonic phonons by finite displacements in r²SCAN", "program": "Our DFT code for the forces and phonopy 4.13 for the interpolation, with our own scripts for the force constants and sums", "known_error": "In our tests of r²SCAN, 11 of 136 crystals with a measured structure had an imaginary mode, and in 7 crystals whose lowest mode was at 20i to 73i cm⁻¹, VASP's lay within 9 cm⁻¹ of it."}, "notes": ["The remaining notes are on the crystal's structure and ground state.", "The gap in r²SCAN is typically 20 to 30% too narrow, by our tests."], "caution": "Some of these results are doubtful; see the notes after them.", "structure": {"cell": {"a": 3.571}, "sites": [["Ca", "1a", 0, 0, 0], ["Si", "1b", 0.5, 0.5, 0.5], ["O", "3c", 0, 0.5, 0.5]], "relaxed_in": "r²SCAN", "starting_structure": "a calculated one from the Materials Project"}, "values": {"conductivity_W_per_m_K": null}, "ground_state": {"method": "r²SCAN", "program": "our DFT code", "energy_above_hull_meV_per_atom": 195, "magnetic_order": "none"}, "notes_on_the_results": {"notes": ["No conductivity was calculated, since the Boltzmann equation needs every phonon to be real.", "There are imaginary modes at 2 of the 14 wavevectors that were calculated. The lowest calculated mode is 99i cm⁻¹ at R. It has 100% of its kinetic energy on O. O moves furthest. So the crystal would distort at 0 K, unless zero-point motion prevents it. Heat can make such a structure stable, which harmonic phonons can't show.", "The remaining notes are on the crystal's structure and ground state.", "The crystal lies 195 meV per atom above another structure of this formula, a measured one (COD 9005777) in space group P-1."]}, "run_times": {"this_property": ["Our DFT code, r²SCAN single point, 15 runs: from 3 s (5 atoms, 8×8×8 k-mesh) to 91 s (40 atoms, 64 k-points) on 4 vCPUs, summing to 6.1 min.", "Our DFT code, r²SCAN single point, 24 runs: from 7 s (20 atoms, 128 k-points) to 37 s (40 atoms, 64 k-points) on 16 vCPUs, summing to 6.2 min.", "Our DFT code, r²SCAN DFPT permittivity and Born charges with their ground state (5 atoms, 256 k-points, further k-points of its own for the field's response): 12 s on 4 vCPUs (AMD EPYC 7R43).", "phonopy, phonon spectrum and thermal properties from given force constants (5 atoms): 2 s on 4 vCPUs (Intel Xeon).", "phonopy, phonon density of states from given force constants (5 atoms): 6 s on 4 vCPUs (AMD EPYC).", "Together these used 2.1 vCPU-hours."]}}